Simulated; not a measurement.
{"formula": "PdSe", "space_group": "P4_2/mmc", "property": "Bader charges", "method": {"name": "r²SCAN, with Bader's analysis of the density", "program": "our DFT code", "known_error": "In our tests on over 100 crystals, our DFT code's and VASP's mean charges of an element differed by 0.01 e in the median, and by about 0.3 e at most, in perchlorates, where our DFT code's match a calculation with all the electrons."}, "notes": ["A Bader charge is not an oxidation state: in a salt it's usually smaller, and in an alloy it also counts how the atoms share the space.", "Our own script averages the atoms' charges, and gives any maximum of the density on a bond between two like atoms of a non-metal or metalloid to those atoms.", "Electrons between the atoms, as in an electride, count as an atom's unless the density has a maximum there."], "caution": "The crystal's structure or ground state is in some doubt; see the notes after the results.", "values": {"mean_charges_e": {"Pd": 0.22, "Se": -0.22}, "mean_basin_volumes_Å3": {"Pd": 20.9, "Se": 22.8}}, "structure": {"cell": {"a": 3.674, "c": 6.481}, "sites": [["Pd", "2c", 0, 0.5, 0], ["Se", "2e", 0, 0, 0.25]], "relaxed_in": "r²SCAN", "starting_structure": "a calculated one from the Alexandria database"}, "ground_state": {"method": "r²SCAN", "program": "our DFT code", "energy_above_hull_meV_per_atom": 34, "magnetic_order": "none"}, "notes_on_the_results": {"notes": ["The remaining notes are on the crystal's structure and ground state.", "The crystal lies 34 meV per atom above another structure of this formula, a measured one (COD 8101145) in space group P4_2/mbc."]}, "run_times": {"this_property": ["Our DFT code, r²SCAN single point with Bader charges (4 atoms, 2,268 k-points): 21 s on 4 vCPUs (AMD EPYC)."]}}